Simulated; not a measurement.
{"formula": "TiTeO3F2", "space_group": "P2_1/m", "property": "effective masses", "method": {"name": "r²SCAN+rVV10 without spin–orbit coupling or phonons, as the bare bands' conductivity masses, averaged over each edge's carriers at 300 K", "program": "The DFT code and BoltzTraP2 26.3.1"}, "notes": ["A carrier's mass is the harmonic mean over directions.", "The distance to the next band is the least at one k-point, among the states within 0.1 eV of the edge.", "Values are capped at 50 mₑ. A heavier mass is only rough, and the interpolation's noise can make it far too light.", "Coordinates of k are in the reciprocal axes of the conventional cell.", "The remaining notes are on the crystal's structure and ground state.", "In a wide-gap oxide of Ti, V, Nb, Ta, Mo or W, the gap in r²SCAN+rVV10 is typically 0 to 15% below the measured edge of absorption, by our tests."], "caution": "Some of these results are doubtful; see the notes after them.", "values": {"electron_mass_mₑ": 4.5, "electron_masses_by_direction_mₑ": {"along b": 1.6, "across that direction": "over 50"}, "electron_density_of_states_mass_mₑ": 10, "effective_density_of_conduction_states_at_300_K_per_cm3": 8.3e+20, "conduction_bottom_at": "Γ", "distance_to_the_next_conduction_band_eV": 0.02, "hole_mass_mₑ": 4.2, "hole_masses_by_direction_mₑ": {"at 3° from a": 2.6, "along b": 3.9, "at 3° from the normal to the ab plane": 13}, "hole_density_of_states_mass_mₑ": 6.1, "effective_density_of_valence_states_at_300_K_per_cm3": 3.8e+20, "valence_top_at": "near k = (0.29, 0, −0.6)", "distance_to_the_next_valence_band_eV": 0.0}, "structure": {"cell": {"a": 6.505, "b": 7.378, "c": 8.6, "beta": 111.72}, "sites": [["Ti", "4f", 0.1169, 0.0115, 0.2442], ["Te", "2e", 0.3661, 0.25, 0.7663], ["Te", "2e", 0.5958, 0.25, 0.2319], ["O", "2e", 0.057, 0.25, 0.2542], ["O", "2e", 0.5528, 0.25, 0.998], ["O", "4f", 0.1782, 0.0609, 0.7775], ["O", "4f", 0.3983, 0.0593, 0.221], ["F", "2a", 0, 0, 0], ["F", "2e", 0.8114, 0.25, 0.7774], ["F", "4f", 0.2388, 0.5268, 0.4698]], "relaxed_in": "r²SCAN+rVV10", "starting_structure": "a calculated one from the Materials Project"}, "ground_state": {"method": "r²SCAN+rVV10", "program": "dft", "energy_above_hull_meV_per_atom": 0, "magnetic_order": "none"}, "notes_on_the_results": {"notes": ["Electrons, whose edge lies at Γ: 1.55 mₑ along b and over 60 across that direction, with a harmonic mean of 4.49. Their density-of-states mass, with all bands and valleys, is 10.3 mₑ. At the edge's own wavevector, the next band lies 0.21 eV higher. Among the states within 0.1 eV of the edge, that vertical distance falls to about 0.02 eV.", "The remaining notes are on the crystal's structure and ground state.", "The crystal's relaxation moved far from the starting structure.", "The crystal's relaxation began in space group P2_1/c with 56 atoms in the primitive cell, and ended within 0.03 Å of the higher symmetry of space group P2_1/m."], "on_the_method": {"known_error": "We have no test on bands as narrow as its electrons' and holes', whose masses depend strongly on the functional, and whose real carriers often hop as small polarons."}}, "run_times": {"this_property": ["r²SCAN+rVV10 single point with band energies, 6 runs (28 atoms, 24 k-points): from 10 s (bands at 48 k-points) to 41 s (bands at 320 k-points) on 16 vCPUs, summing to 2.8 min.", "r²SCAN+rVV10 single point with band energies (28 atoms, 24 k-points, bands at 1 k-point): 14 s on 4 vCPUs (AMD EPYC).", "BoltzTraP2, band interpolation and Boltzmann transport (28 atoms, 10 bands, 724 irreducible k-points): 30 s on 4 vCPUs (AMD EPYC).", "Together these used 47 vCPU-minutes."]}}